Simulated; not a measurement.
{"formula": "Na2HgO2", "space_group": "I4/mmm", "property": "effective masses", "method": {"name": "r²SCAN without spin–orbit coupling or phonons, as the bare bands' conductivity masses, averaged over each edge's carriers at 300 K", "program": "The DFT code and BoltzTraP2 26.3.1", "known_error": "We have no test on bands as narrow as its holes', whose masses depend strongly on the functional, and whose real carriers often hop as small polarons, while in our tests the electrons' masses of 12 semiconductors were 8% off HSE06's."}, "notes": ["A carrier's mass is the harmonic mean over directions.", "The distance to the next band is the least at one k-point, among the states within 0.1 eV of the edge.", "Spin–orbit coupling on its heavy atoms can change the masses markedly.", "Coordinates of k are in the reciprocal axes of the conventional cell.", "The remaining notes are on the crystal's structure and ground state.", "The gap in r²SCAN is typically 20 to 30% too narrow, by our tests."], "caution": "The crystal's structure or ground state is in some doubt; see the notes after the results.", "values": {"electron_mass_mₑ": 0.7, "electron_masses_by_direction_mₑ": {"in the ab plane": 0.47, "along c": 14}, "electron_density_of_states_mass_mₑ": 2.9, "effective_density_of_conduction_states_at_300_K_per_cm3": 1.3e+20, "conduction_bottom_at": "near k = (0.51, 0, 0)", "distance_to_the_next_conduction_band_eV": 2.2, "hole_mass_mₑ": 3.1, "hole_masses_by_direction_mₑ": {"in the ab plane": 2.8, "along c": 3.9}, "hole_density_of_states_mass_mₑ": 8.4, "effective_density_of_valence_states_at_300_K_per_cm3": 6.1e+20, "valence_top_at": "zone-boundary point k = (0, 0, 1)", "distance_to_the_next_valence_band_eV": 0.0}, "structure": {"cell": {"a": 3.388, "c": 13.296}, "sites": [["Na", "4e", 0, 0, 0.3229], ["Hg", "2a", 0, 0, 0], ["O", "4e", 0, 0, 0.1487]], "relaxed_in": "r²SCAN", "starting_structure": "a measured one from the Crystallography Open Database"}, "ground_state": {"method": "r²SCAN", "program": "dft", "energy_above_hull_meV_per_atom": 0, "magnetic_order": "none"}, "notes_on_the_results": {"notes": ["Two bands meet at the valence top.", "The remaining notes are on the crystal's structure and ground state.", "Learned potentials relaxed some other structures of this formula and put them higher, and DFT didn't calculate them, so one may still be lower."]}, "run_times": {"this_property": ["r²SCAN single point with band energies, 6 runs (5 atoms, 147 k-points): from 6 s (bands at 87 k-points) to 13 s (bands at 320 k-points) on 4 vCPUs (AMD EPYC), summing to 57 s.", "BoltzTraP2, band interpolation and Boltzmann transport (5 atoms, 3 bands, 768 irreducible k-points): 46 s on 4 vCPUs (Intel Xeon).", "Together these used 6.9 vCPU-minutes."]}}